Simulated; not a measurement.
{"compound": "Fe(C10H27Si3)2", "formula": "C20H54FeSi6", "g_per_mol": 519.0, "ligands_with_charges_guessed_from_their_bond_lengths": {"C10H27Si3": "C[Si](C)(C)[C-]([Si](C)(C)C)[Si](C)(C)C, bound by 1 C"}, "crystal": "The start is a measured structure (Viefhaus et al., 2001, Zeitschrift fuer Anorganische und Allgemeine Chemie 627 715; COD 1528960). As it's used here, it's in C2/c and is made of molecules, with 2 C20H54FeSi6 in a primitive cell.", "method": "Plane-wave PAW DFT in VASP 6.6.1, at 520 eV, without spin–orbit coupling. rev-vdW-DF2 relaxed the crystal, with its cell and in its starting symmetry unless a mode at Γ proved clearly unstable, and the free molecule. r²SCAN-D4, r²SCAN+rVV10 and, in all but the dearest crystals, PBE0-D4 are single points on those structures. The compound is taken to stay this crystal and to evaporate whole: melting, other crystal forms, the loss of a ligand and decomposition weren't calculated, so a value doesn't show that it can be sublimed. Each molecule is in a cube that keeps it over 9 Å from its images, with a dipole correction. The crystal's k-mesh is 2×2×1 for its energies, in a primitive cell of 8.8×9.1×21.8 Å, and repeats over at least 10.5 Å for its relaxation. PBE0's exact exchange is cut off at 7 Å in both phases. No larger or smaller molecule was tried in the vapour. Its vibrations weren't calculated, so it has no vapour pressure, and the crystal's stability is untested.", "known_errors": ["In a check against measurements, rev-vdW-DF2 met our marks for enthalpies and temperatures, but missed our mark for changes between like compounds. They're mostly halides, carbonyls, cyclopentadienyls and β-diketonates, with no amide or alkoxide. Some vibrations, single points and gases' shapes were redone after its first scores.", "On 69 measured crystals the enthalpy's mean error was 13% in rev-vdW-DF2, 13% in r²SCAN-D4, 19% in r²SCAN+rVV10 and 11% in PBE0-D4, with biases of +8%, +3%, +17% and +3%. Part of that is the measurements', as two of one compound differ by 13% on average, in the 39 that have several. In rev-vdW-DF2 the change between 92 like pairs was off by 14 kJ/mol (81% of its mean size), with the right sign in 40 of the 53 changes of 10 kJ/mol or more.", "On 29, the kelvins at which a measured pressure is reached were off by 8%, 12%, 8% and 12%, in that order of methods, and the pressures by a mean 1.0, 1.6, 1.0 and 1.7 powers of ten. For the 16 metal-organics, hypothetical packings included, log10 of the calculated pressure over the measured one averaged +1.2, +1.9, +0.1 and +2.4, and 9 M(acac)3's entropies of sublimation were 12 to 20% too high, which r²SCAN+rVV10's high enthalpies offset.", "Hypothetical packings were off by 24% in 25 enthalpies and 15% in 6 temperatures, in rev-vdW-DF2. The worst temperature, ZrBr4's, was off by -44%.", "A second DFT program, our DFT code, repeated 44 early crystals' static energies on the same structures. It differed by a mean 1.5% in r²SCAN+rVV10, but was always lower in rev-vdW-DF2: by 4 to 7% for compounds with carbon, and by up to 18% for halides.", "In small crystals, 680 eV (six tested) or finer grids (five) moved the static energies by 0.6% at most. Another 3 Å on the least vacuum and the mesh's least repeat (eleven) moved them by up to 0.3%, or 2% in SbI3. A larger cell for the vibrations moved six crystals' entropies by up to 1.6%, and their lowest optical modes by up to 7%, but in 39 whose first cell had forces of over 0.04 eV/Å it moved the entropy by up to 6%, and in 17 of those a low mode by 10 to 58%. ", "For a random 30 early molecules of over 35 atoms, a longer search of the gas's shapes, from another seed, gained at most 0.6 kJ/mol (0.3% of the static energy). "], "spin": {"net_unpaired_electrons": "4", "about": "The lowest that was found in r²SCAN, for the molecule in its starting shape. It's held in both phases, with the crystal's molecules parallel.", "others_in_kJ_per_mol_above_it": {"2": 112, "0": 338}}, "sublimation": [{"change": "Fe(C10H27Si3)2, crystal → Fe(C10H27Si3)2, gas", "static_energy_kJ_per_mol": {"rev-vdW-DF2": 151.0, "r²SCAN-D4": 133.8, "r²SCAN+rVV10": 152.6, "PBE0-D4": 133.9, "range": "18.8 kJ/mol, 13% of their mean size"}, "enthalpy_at_298_K_kJ_per_mol_guessed_as_2RT_less": {"rev-vdW-DF2": 146.1, "r²SCAN-D4": 128.8, "r²SCAN+rVV10": 147.6, "PBE0-D4": 128.9, "range": "18.8 kJ/mol, 14% of their mean size"}}], "parts_of_the_first_static_energy_kJ_per_mol": {"parting_the_rigid_molecules_in_rev-vdW-DF2": 157.3, "their_relaxing_in_the_gas_in_rev-vdW-DF2": -6.2, "the_D4_term_of_r²SCAN-D4": 98.2, "the_D4_term_of_PBE0-D4": 150.3}, "in_rev-vdW-DF2": {"mean_bonds_Å": {"measured": {"Fe–C": 2.045}, "relaxed_crystal": {"Fe–C": 2.01}, "gas": {"Fe–C": 2.016}}, "crystal": {"density_g_per_cm3": 1.155, "short_contacts_between_molecules_Å": {"H···H": 2.12, "C···H": 2.86, "C···C": 3.8}, "space_group": "C2/c", "hall_symbol": "-C 2yc", "cell_Å_and_degrees": [15.922, 8.809, 22.302, 90.0, 107.402, 90.0], "fractional_sites": "Fe 0.2500 0.2500 0.5000; Si 0.6675 0.8522 0.5945; Si 0.8606 0.9672 0.6164; Si 0.8252 0.6257 0.6396; C 0.5828 0.7290 0.5369; C 0.6329 0.0538 0.5699; C 0.6514 0.8242 0.6744; C 0.8514 0.0649 0.6900; C 0.8426 0.1164 0.5528; C 0.9815 0.9185 0.6347; C 0.7414 0.4681 0.6298; C 0.9200 0.5350 0.6182; C 0.8696 0.6656 0.7268; C 0.7820 0.8019 0.5918; H 0.5890 0.6076 0.5491; H 0.0848 0.2406 0.4879; H 0.0162 0.2662 0.5362; H 0.6405 0.0830 0.5238; H 0.6685 0.1403 0.6037; H 0.5624 0.0646 0.5659; H 0.6967 0.8962 0.7102; H 0.6612 0.7060 0.6909; H 0.0835 0.3568 0.6719; H 0.8673 0.9875 0.7307; H 0.7856 0.1122 0.6846; H 0.8989 0.1599 0.7019; H 0.8663 0.0763 0.5139; H 0.7737 0.1520 0.5334; H 0.8816 0.2181 0.5726; H 0.0058 0.8393 0.6742; H 0.0183 0.0259 0.6481; H 0.9990 0.8720 0.5941; H 0.6817 0.4995 0.6421; H 0.7736 0.3750 0.6615; H 0.7209 0.4215 0.5817; H 0.9788 0.6079 0.6295; H 0.9030 0.5046 0.5680; H 0.9381 0.4291 0.6456; H 0.9222 0.7513 0.7366; H 0.8188 0.7059 0.7475; H 0.8984 0.5606 0.7513"}, "gas": {"Fe(C10H27Si3)2": {"search": "The learned potential OrbMol-v2 relaxed 40 shaken starts, with any groups turned, and no other isomer tried. DFT relaxed the shape that it has in the crystal's start, and the potential's lowest. They ended within 0.3 kJ/mol.", "ligand_atoms_at_bonding_distance": "Fe has 2 C", "dipole_D_in_r²SCAN": 1.31, "structure_Å": "Fe 0.247 0.018 0.141; Si 2.039 1.961 -0.763; Si -0.163 1.537 -2.927; Si 1.896 -0.755 -2.360; Si -2.009 -2.005 0.695; Si 0.087 -1.452 2.954; Si -2.043 0.719 2.264; C 2.439 1.329 1.000; C 1.274 3.666 -0.479; C 3.710 2.282 -1.587; C 0.814 2.761 -3.997; C -1.618 2.461 -2.154; C -0.956 0.363 -4.180; C 3.204 -1.432 -1.166; C 0.826 -2.252 -2.791; C 2.819 -0.310 -3.954; C -2.505 -1.412 -1.033; C -1.087 -3.639 0.428; C -3.606 -2.482 1.593; C -0.856 -2.711 4.011; C 1.623 -2.342 2.293; C 0.790 -0.206 4.198; C -3.440 1.254 1.107; C -1.060 2.305 2.578; C -2.899 0.279 3.897; C 0.928 0.703 -1.630; C -0.975 -0.689 1.579; H 3.105 0.454 1.013; H 1.561 1.106 1.643; H 2.953 2.150 1.531; H 0.359 3.624 0.129; H 1.034 4.200 -1.409; H 2.006 4.278 0.075; H 3.574 2.724 -2.586; H 4.325 1.378 -1.698; H 4.278 3.004 -0.975; H 1.632 2.259 -4.536; H 1.250 3.599 -3.435; H 0.135 3.192 -4.753; H -2.388 1.743 -1.832; H -1.345 3.082 -1.289; H -2.081 3.119 -2.908; H -0.225 -0.141 -4.830; H -1.604 0.975 -4.832; H -1.592 -0.404 -3.715; H 3.961 -0.691 -0.868; H 3.734 -2.257 -1.673; H 2.763 -1.854 -0.250; H 0.103 -2.052 -3.594; H 0.266 -2.632 -1.925; H 1.490 -3.063 -3.135; H 2.130 -0.058 -4.775; H 3.513 0.533 -3.825; H 3.408 -1.186 -4.276; H -3.181 -0.545 -1.002; H -3.023 -2.226 -1.568; H -1.630 -1.133 -1.641; H -0.126 -3.512 -0.093; H -0.888 -4.180 1.365; H -1.718 -4.291 -0.201; H -3.407 -2.894 2.594; H -4.305 -1.641 1.706; H -4.119 -3.264 1.007; H -1.739 -2.265 4.492; H -1.190 -3.592 3.444; H -0.184 -3.069 4.810; H 2.375 -1.632 1.911; H 1.407 -3.074 1.502; H 2.099 -2.886 3.127; H 0.021 0.343 4.760; H 1.385 -0.778 4.931; H 1.467 0.531 3.740; H -4.172 0.460 0.902; H -3.981 2.083 1.594; H -3.064 1.631 0.145; H -0.184 2.165 3.228; H -0.711 2.749 1.632; H -1.718 3.047 3.061; H -2.196 0.089 4.722; H -3.549 -0.603 3.798; H -3.534 1.130 4.196"}}}, "run_times": ["r²SCAN single point on a molecule, to choose its spin, in VASP, 3 runs (81 atoms): 118 to 185 s each on 32 vCPUs (AMD EPYC, Intel Xeon).", "rev-vdW-DF2 relaxation of a crystal and its cell in VASP (162 atoms): 13,642 s on 16 vCPUs (AMD EPYC).", "single points on a crystal, up to r²SCAN+rVV10, in VASP (162 atoms): 2,663 s on 16 vCPUs (Intel Xeon).", "single points on a crystal, up to PBE0, in VASP (162 atoms): 7,025 s on 32 vCPUs (Intel Xeon).", "rev-vdW-DF2 single point on a molecule in its crystal's shape, in VASP (81 atoms): 6,309 s on 32 vCPUs (AMD EPYC).", "a search of a molecule's shapes, with the learned potential OrbMol-v2 (81 atoms): 263 s on 8 vCPUs (Intel Xeon).", "rev-vdW-DF2 relaxation of a molecule in VASP, 2 runs (81 atoms): 5,887 to 6,174 s each on 32 vCPUs (AMD EPYC, Intel Xeon).", "single points on a molecule, up to r²SCAN+rVV10, in VASP (81 atoms): 6,337 s on 32 vCPUs (Intel Xeon).", "single points on a molecule, up to PBE0, in VASP (81 atoms): 5,185 s on 32 vCPUs (Intel Xeon)."]}